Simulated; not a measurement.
{"formula": "K2TeSe3", "space_group": "P2_1/c", "property": "refractive index and optical absorption", "method": {"name": "r²SCAN+rVV10 by independent particles, moved to HSE06's gap, without excitons, local fields, phonons or spin–orbit coupling", "program": "dft", "known_error": "In our tests on 54 crystals with direct gaps over 1.2 eV, it missed the refractive index measured below the gap by 3% on average, while Abbe numbers were about a quarter too high, and absorption near the edge was often only half the measured."}, "notes": ["Local fields, which are strong in a molecule or a molecular ion, would lower the index most along its bonds, and can halve the birefringence. If p, d or f levels of Te form a band edge, spin–orbit coupling mixes them, which can brighten a weak or forbidden transition, though not one that parity forbids, and can shrink the spread between polarisations.", "The onsets share the error of HSE06's gap. In our tests on 150 semiconductors to which it gave 1 to 4 eV, HSE06 missed the measured gap by 0.3 eV on average, and was up to about 1 eV too narrow in ionic ones.", "Coordinates of k are in the reciprocal axes of the conventional cell.", "The remaining notes are on the crystal's structure and ground state.", "The gap in r²SCAN+rVV10 is typically 20 to 30% too narrow, by our tests."], "caution": "Some of these results are doubtful; see the notes after them.", "values": {"refractive_index_at_long_wavelengths": 2.22, "electronic_permittivity": 4.92, "refractive_index_at_589_nm": 2.44, "refractive_index_at_589_nm_by_polarisation": {"at 27° from c": 2.34, "along b": 2.39, "at 12° from a": 2.58}, "birefringence_at_long_wavelengths": 0.187, "birefringence_at_589_nm": 0.247, "abbe_number": null, "onset_of_direct_absorption_at_1_per_μm_eV": 2.69, "onset_above_band_gap_eV": 0.14, "onset_of_direct_absorption_at_10_per_μm_eV": 2.98, "direct_absorption_at_589_nm_per_μm": 0, "efficiency_of_an_ideal_solar_cell_0.5_μm_thick_by_direct_absorption_percent": 8.6}, "structure": {"cell": {"a": 10.028, "b": 6.551, "c": 13.052, "beta": 105.22}, "sites": [["K", "4e", 0.0095, 0.2449, 0.1253], ["K", "4e", 0.3349, 0.2371, 0.4508], ["Te", "4e", 0.2868, 0.718, 0.1659], ["Se", "4e", 0.0278, 0.7424, 0.1319], ["Se", "4e", 0.3238, 0.7368, 0.4844], ["Se", "4e", 0.3441, 0.1513, 0.7032]], "relaxed_in": "r²SCAN+rVV10", "starting_structure": "a calculated one from the Materials Project"}, "ground_state": {"method": "r²SCAN+rVV10", "program": "dft", "energy_above_hull_meV_per_atom": 8, "magnetic_order": "none"}, "notes_on_the_results": {"notes": ["Every transition is moved up by 0.54 eV, which makes the least direct gap 2.62 eV, as in HSE06. The band gap in HSE06 is 2.55 eV, and without phonons nothing is absorbed between the two.", "The transition across r²SCAN+rVV10's least direct gap, at a point near k = (0.5, 0.44, 0), is weak: its Kane energy 2|p|²/m is 0.07 eV, as a mean over polarisations. That is summed over the 2 transitions within about 0.03 eV of the lowest. The first transition at that point whose mean Kane energy is 1 eV or more lies 0.52 eV higher.", "Some polarisation reaches 1 per μm at 2.67 eV, and at 2.79 eV all of them do, a spread of 0.12 eV. The first polarisation lies nearly perpendicular to the ab plane and the last nearly perpendicular to the bc plane, 76° apart.", "Up to 10 eV, the mean ε₂, smoothed by 0.1 eV, has peaks of 6.1 at 3.3 eV, 7.0 at 6.6 eV and 3.4 at 9.3 eV.", "The mean index rises by 0.2719 from 656 to 486 nm, for an Abbe number of 5.3, which doesn't count, since the crystal absorbs at or near those wavelengths.", "Sunlight (AM1.5G) offers 5.6 mA/cm² above the band gap of 2.55 eV, of which a film 500 nm thick on a mirror, with no reflection at its front, absorbs 4.2 by direct transitions. With only the radiative loss of a perfect absorber with that gap, a film's efficiency would be 8.6%.", "Spin–orbit coupling, which is left out, narrows the least direct gap by 0.05 eV, and may move the onsets by as much."]}, "run_times": {"this_property": ["HSE06 single point with band energies (24 atoms, 12 k-points, bands at 8 k-points): 2.3 min on 32 vCPUs (AMD EPYC).", "r²SCAN+rVV10 single point with independent-particle optics (24 atoms, 24 k-points, 12-point k-mesh for the optics, 305 bands, k·p interpolation between the k-points): 48 s on 16 vCPUs (AMD EPYC).", "r²SCAN+rVV10 single point with independent-particle optics (24 atoms, 24 k-points, 1 k-point for the optics, 48 empty bands): 28 s on 16 vCPUs (AMD EPYC).", "Together these used 93 vCPU-minutes."]}}